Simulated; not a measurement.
{"formula": "HgNpVI6", "space_group": "P312", "property": "orbital make-up of the electronic states", "method": {"name": "r²SCAN+U+rVV10 (U = 1 eV on V), with Löwdin's projections of the states", "program": "our DFT code", "known_error": "In our tests on eleven compounds of Cr to Ni, VASP's U, which acts on other orbitals than our DFT code's, gave the d states 1 to 9 points more of the valence edge, in one made the lowest empty state another band's, and moved the d states' centre up by up to 0.4 eV and the anion's p down by up to 0.6 in the five where those were compared, while another choice of orbitals often changes a share by 10 to 60% of itself."}, "notes": ["Our DFT code projects the states on free atoms' orbitals, made orthogonal by Löwdin's method, and our own script averages over energy, so counts and shares are approximate.", "The remaining notes are on the crystal's structure and ground state.", "A partly filled 5f shell has several states in r²SCAN, and a calculation can end in one that is up to 0.1 eV per atom above the lowest, with another gap and another ranking of the magnetic orders.", "The ground state's moments on neptunium are the spins alone, without the orbital moments that spin–orbit coupling brings. The real moments on neptunium, and their order, may be quite different, or they may vanish.", "r²SCAN puts the filled 5f levels of neptunium too high and the empty ones too low, so the real gap may be much wider than r²SCAN's, as it was by 1.5 to 2 eV in our tests of three dioxides.", "r²SCAN+U+rVV10 can choose the wrong magnetic order, or give one to a crystal that really has none."], "caution": "The crystal's structure or ground state is in some doubt; see the notes after the results.", "structure": {"cell": {"a": 7.286, "c": 8.678}, "sites": [["Hg", "1a", 0, 0, 0], ["Np", "1d", "1/3", "2/3", 0.5], ["V", "1f", "2/3", "1/3", 0.5], ["I", "6l", 0.3535, 0.0153, 0.6967]], "relaxed_in": "r²SCAN+U+rVV10 (U = 1 eV on V)", "starting_structure": "a calculated one from the Alexandria database"}, "values": {"filled_shells": null, "shares_of_the_band_edges_percent": null}, "ground_state": {"method": "r²SCAN+U+rVV10", "program": "our DFT code", "energy_above_hull_meV_per_atom": 135, "magnetic_order": "ferromagnetic"}, "notes_on_the_results": {"notes": ["A run for this analysis departs from the ground state's: a moment differs by 5.30 μB. So one of the two isn't converged, or they are in different states. For that reason its figures, which follow, don't count as the crystal's values. Filled states per atom, of the shells that this analysis covers, with their centre, and in brackets their mean energies around the 10% and the 90% mark: Hg 5d, 10.0 electrons at −4.62 eV (−4.70 to −4.51); Np 6d, 2.3 electrons at −3.94 eV (−12.44 to −1.60); Np 5f, 4.0 electrons at −1.41 eV (−2.21 to −0.85); V 3d, 3.7 electrons at −0.96 eV (−2.88 to −0.22); I 5p, 5.2 electrons at −2.30 eV (−3.60 to −1.13). Energies are from the valence-band top, and states are counted down to −12 eV, or −17 for Hg 5d, Np 6d, V 3d and I 5p. A shell may have gaps between its marks, and a little weight in a distant band can pull either one far out. The d shell of Np is wide enough to take in part of its neighbours' states, so its count can be too high. The U lowers the filled states of the shell that it acts on and raises the empty ones, so these figures depend on its size. In reality the 5f states of Np are much changed by spin–orbit coupling and by correlation, which are left out, so their figures are only a rough guide.", "A run for this analysis departs from the ground state's: a moment differs by 5.30 μB. So one of the two isn't converged, or they are in different states. For that reason its figures, which follow, don't count as the crystal's values. States within 0.3 eV of the valence-band top: 42% V 3d, 22% I 5p, 5% Np 5f, 1% Np 6d and 29% in other orbitals. The highest filled state itself is 31% I 5p, 10% Np 5f and 59% in other orbitals. States within 0.3 eV of the conduction-band bottom: 79% Np 5f, 18% I 5p, 1% V 3d and 3% in other orbitals. The lowest empty state itself is 80% Np 5f, 18% I 5p and 1% V 3d. The analysis covers only Hg 5d, Np 6d, Np 5f, V 3d and I 5p, so any other shell, such as the s of Hg, Np and V, counts among the other orbitals, however large its part. The other spin's edge lies 0.17 eV below the top and 0.87 eV above the bottom. The top and the bottom have opposite spins. The U lowers the filled states of the shell that it acts on and raises the empty ones, so these figures depend on its size. In reality the 5f states of Np are much changed by spin–orbit coupling and by correlation, which are left out, so their figures are only a rough guide.", "The remaining notes are on the crystal's structure and ground state.", "The crystal's strongest bonds, judged by their lengths, formed layers before its relaxation, and now form a three-dimensional network."]}, "run_times": {"this_property": ["Our DFT code, r²SCAN+U+rVV10 single point with density of states, 2 runs (9 atoms, 567-point k-mesh for the density of states, spin-polarised): 3.5 min (100 k-points) and 3.7 min (245 k-points) on 16 vCPUs (Intel Xeon)."]}}